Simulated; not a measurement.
{"formula": "NbZnGa2", "space_group": "I-4m2", "property": "optical response and colour of a metal", "method": {"name": "r²SCAN", "program": "dft", "known_error": "In our tests on 21 metals, its reflectance near 633 nm missed the measured one by 4 percentage points in the median, but by 19 to 28 in copper, TiN and AuAl₂, and in an earlier test by 38 in VN."}, "notes": ["The spectrum is that of independent particles, without local fields or spin–orbit coupling. The free electrons' damping isn't calculated, but taken as 0.1 eV. The transitions between bands are smeared by 0.1 eV, and their lifetimes, which would smooth peaks and dips, are left out.", "A reflectance is a flat surface's at normal incidence, and the colour is that of its mirror reflection in daylight. They and ε are means over polarisations. The film is free-standing and has that mean ε, and the sunlight is AM1.5G. The sphere is far smaller than the wavelength, and a value for a range is a mean over photon energy.", "The lowest plasmon is taken as the first energy at which ε₁ rises through zero with an ε₂ under 2, or under 5 if that zero is sharp. The strongest peak of energy loss can lie far higher. Over 8 eV ε₁ often grazes zero, so the plasmon can be many eV wide, and another zero could have counted. Its energy hasn't been tested against measurement."], "values": {"unscreened_plasma_energy_of_free_electrons_eV": 4.39, "least_unscreened_plasma_energy_over_polarisations_eV": 4.31, "polarisation_of_plasmon_and_onset": "none, as they are those of the mean ε", "lowest_plasmon_eV": 15.83, "interband_onset_eV": null, "reflectance_percent": {"450 nm": 47, "550 nm": 43, "633 nm": 44, "650 nm": 44}, "permittivity_at_633_nm": {"ε1": 9.6, "ε2": 16}, "interband_ε2": {"0.5 eV": 6.5, "0.75 eV": 15, "1 eV": 24, "1.25 eV": 22, "1.5 eV": 13, "2 eV": 15, "3 eV": 18, "5 eV": 19}, "colour_CIELAB": {"L*": 72, "a*": 2, "b*": -3, "C*": 4}, "sunlight_absorbed_by_an_opaque_piece_percent": 52, "daylight_through_a_10_nm_film_percent": 29, "width_of_hyperbolic_range_eV": 0.0, "absorption_of_a_small_sphere_in_water_um2_per_um3": {"400 to 700 nm": 8.4, "700 to 1350 nm": 5.9}, "mean_interband_ε2_from_800_to_2500_nm": 17}, "structure": {"cell": {"a": 3.738, "c": 8.938}, "sites": [["Nb", "2a", 0, 0, 0], ["Zn", "2c", 0, 0.5, 0.25], ["Ga", "2b", 0, 0, 0.5], ["Ga", "2d", 0, 0.5, 0.75]], "relaxed_in": "r²SCAN", "starting_structure": "a calculated one from the Alexandria database"}, "ground_state": {"method": "r²SCAN", "program": "dft", "energy_above_hull_meV_per_atom": 57, "magnetic_order": "none"}, "notes_on_the_results": {"notes": ["The free electrons' plasma energy is 4.39 eV (4.3 across c and 4.5 along c). The mean ε₁ first rises through zero at 0.74 eV, but with an ε₂ of 19 that is too damped to count as a plasmon. The lowest zero that is sharp, or has little loss, is the plasmon at 15.83 eV.", "Up to 8 eV, the mean ε₂ of the transitions between bands has local peaks of 25 at 1.1 eV, 16 at 1.9 eV, 26 at 3.3 eV and 22 at 4.1 eV. It is already over 1 at 0.3 eV, the lowest energy that is looked at, so no onset is given. A clear window, in which it stays under 1 just above the plasmon, is looked for only where the plasmon lies under 5 eV.", "At 633 nm, by axis, ε is 10 + 12i across c and 8.0 + 23i along c. Depending on the polarisation, it reflects 40% across c and 52% along c, a contrast of 12 points.", "Between 0.5 and 5 eV, a small sphere of it in water absorbs with its most prominent peak at 1.52 eV, where its cross-section for each volume is 8.7 μm² per μm³ and ε is 2.9 + 13i for the polarisation that absorbs most. By 5 eV that cross-section has risen further, to 26. The sphere's plasmon needs ε₁ near −3.5 and a small ε₂.", "From 4.28 eV to 5.37 eV, ε₁ is negative for one polarisation and positive for another, and that is the widest of several such stretches. But to count as hyperbolic it has to be larger in size than ε₂ in both, and no such range is 0.05 eV wide. Within that stretch it comes nearest at 4.71 eV, where ε is −5.5 + 23i across c and 4.3 + 18i along c."]}, "run_times": {"this_property": ["r²SCAN single point with independent-particle optics (4 atoms, 972 k-points, 486-point k-mesh for the optics, 51 bands, k·p interpolation between the k-points): 31 s on 4 vCPUs (AMD EPYC)."]}}